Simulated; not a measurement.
{"formula": "Nb4N3", "space_group": "I4/mmm", "property": "electron–phonon coupling and superconductivity", "method": {"name": "Harmonic phonons and their coupling to the electrons by linear response in r²SCAN, without spin–orbit coupling, and then the isotropic Eliashberg equations, with an assumed μ* of 0.13, the conventional value (arXiv:cond-mat/9604124), which we take at the phonons' root mean square energy", "program": "dft", "known_error": "In our tests on 39 superconductors it gave 0.3 to 5.5 times the measured transition temperature, and typically 1.3 times, on 20 its λ was typically 1.5 times the value inferred from experiment, and a few metals that hardly superconduct, or don't, got transitions of up to 12 K."}, "notes": ["The mesh of phonons stands for a supercell 12 Å wide. The electrons' smearing of 0.4 eV, with which the phonons were calculated, can hide a weak charge-density wave. For the sums over the Fermi surface, the phonons and their coupling were interpolated onto a much denser mesh.", "Our own script gets the gap at 0 K, which is Δ and not 2Δ, from the isotropic transition by Mitrović's fit, the coherence length from that gap, and the penetration depth from λ and the plasma energy, as means over directions for a crystal without defects."], "values": {"electron_phonon_coupling_lambda": 0.88, "lambda_by_the_element_that_moves": {"Nb": 0.74, "N": 0.14}, "three_lowest_branches_share_of_lambda_percent": 37, "most_strongly_coupled_share_of_the_zone_that_gives_half_of_lambda_percent": 42, "superconducting_temperature_K": 10, "superconducting_temperature_at_other_mu_star_K": {"0.10": 13, "0.16": 8.3}, "superconducting_temperature_anisotropic_K": 15, "superconducting_temperature_by_mcmillans_formula_K": 11, "superconducting_temperature_by_allen_and_dynes_formula_K": 12, "superconducting_gap_meV": 1.7, "gap_spread_percent": 120, "london_penetration_depth_nm": 49, "coherence_length_nm": 41, "sommerfeld_coefficient_with_phonon_enhancement_mJ_per_K2_per_mol_of_formula_units": 11, "states_of_both_spins_at_fermi_level_per_eV_per_atom": 0.35, "plasma_energy_eV": 5.5, "root_mean_square_fermi_speed_1e6_m_per_s": 0.62, "coupling_weighted_logarithmic_mean_phonon_energy_meV": 21, "coupling_weighted_root_mean_square_phonon_energy_meV": 30, "lambda_times_mean_square_phonon_energy_meV2": 780, "phonon_energy_below_which_half_of_lambda_lies_meV": 18, "highest_phonon_energy_meV": 75}, "measured": ["Measured on Nb4N3 (tetragonal, I4/mmm): superconducting temperature 7.2 K."], "structure": {"cell": {"a": 4.397, "c": 8.61}, "sites": [["Nb", "4c", 0, 0.5, 0], ["Nb", "4e", 0, 0, 0.2596], ["N", "2a", 0, 0, 0], ["N", "4d", 0, 0.5, 0.25]], "relaxed_in": "r²SCAN", "starting_structure": "a calculated one from the Materials Project"}, "ground_state": {"method": "r²SCAN", "program": "dft", "energy_above_hull_meV_per_atom": 80, "magnetic_order": "none"}, "notes_on_the_results": {"notes": ["The anisotropic transition temperature is from equations that let the gap vary over the Fermi surface, and follow the density of states away from the Fermi level. At a quarter of that temperature, the middle 90% of the states at the Fermi level have gaps of 0.99 to 3.25 meV, a spread of 120% of their mean.", "With an eighth of the points on the mesh for the Fermi surface, λ comes out 4% higher, and the transition 1.0 K higher. The full mesh's density of states is within 3% of the converged one. The phonons' own mesh wasn't refined. At q = (0.5, 0, 0.5) in the reciprocal axes of the cell that is given, where a distortion would double the primitive cell, the phonons are merely interpolated, so an instability there could be missed."]}, "run_times": {"this_property": ["r²SCAN single point, 2 runs (7 atoms): 4 s (128 k-points) and 9 s (1,024 k-points) on 4 vCPUs (AMD EPYC).", "r²SCAN relaxation (7 atoms, 432 k-points, 4 steps): 11 s on 4 vCPUs (AMD EPYC).", "r²SCAN DFPT electron–phonon coupling with its ground state, Boltzmann resistivity and Eliashberg equations (7 atoms, 432 k-points, 16-point q-mesh, 8,192-point fine k- and q-mesh): 49 min on 60 vCPUs (Intel Xeon).", "Together these used 49 vCPU-hours."]}}